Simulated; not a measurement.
{"formula": "Mn2FeAl", "space_group": "Pmmm", "property": "plasma frequency and Fermi velocity", "method": {"name": "r²SCAN", "program": "The DFT code and BoltzTraP2 26.3.1", "known_error": "In our tests on 28 metals, its plasma frequencies missed the measured ones by 13% in the median and were mostly too high, most of all in the magnets Fe and FeSn, at 1.7 and 2.6 times the measured."}, "notes": ["BoltzTraP2 interpolated the bands from 819 irreducible k-points. The sums over the Fermi surface are at 300 K, without spin–orbit coupling. The plasma frequency is Drude's, unscreened. All electrons are taken to have one mean free path λ, which isn't calculated. Correlations that make electrons heavier are left out.", "These are the figures of the magnetic order that is given, and can change much with that order.", "The remaining notes are on the crystal's structure and ground state.", "r²SCAN puts the magnetic metals Cr, Fe and Co too low in energy beside many of their compounds, so one that has been made can seem unstable, most of all where that element is among its competing phases.", "r²SCAN can give a metal moments that are too large, or that the real one lacks, and can choose the wrong order.", "r²SCAN's large moments on Mn made several metals' volumes over 5% too large in our tests."], "caution": "The crystal's structure or ground state is in some doubt; see the notes after the results.", "structure": {"cell": {"a": 3.786, "b": 3.852, "c": 3.643}, "sites": [["Mn", "1a", 0, 0, 0], ["Mn", "1f", 0.5, 0.5, 0], ["Fe", "1d", 0.5, 0, 0.5], ["Al", "1g", 0, 0.5, 0.5]], "relaxed_in": "r²SCAN", "starting_structure": "a calculated one from the Alexandria database"}, "values": {"plasma_frequency_eV": 2.34, "rms_fermi_velocity_1e5_m_per_s": 2.39, "resistivity_times_mean_free_path_1e-16_ohm_m2": 22.7, "lowest_plasma_frequency_eV": 1.29, "highest_plasma_frequency_eV": 2.74, "resistivity_times_mean_free_path_along_best_axis_1e-16_ohm_m2": 16.1, "resistivity_times_mean_free_path_along_worst_axis_1e-16_ohm_m2": 65.5}, "ground_state": {"method": "r²SCAN", "program": "dft", "energy_above_hull_meV_per_atom": 29, "magnetic_order": "antiferromagnetic"}, "notes_on_the_results": {"notes": ["The plasma frequency is 2.74 eV along a, 2.70 along c and 1.29 along b, with a root mean square of 2.34. On their own k-mesh, these sums have 0.49 states per eV and atom at the Fermi level.", "The resistivity times λ is 16.1 × 10⁻¹⁶ Ω m² along a, 18.3 along c and 65.5 along b, with a harmonic mean of 22.7.", "The remaining notes are on the crystal's structure and ground state.", "The crystal's relaxation moved far from the starting structure.", "The crystal's structure is within 0.1 Å of space group P4/mmm.", "In its magnetic order, a distortion shifts atoms by up to 0.07 Å, which is averaged out in the structure that is given."]}, "run_times": {"this_property": ["r²SCAN single point with band energies, 6 runs (8 atoms, 880 k-points, spin-polarised): from 16 s (bands at 320 k-points) to 29 s (bands at 322 k-points) on 16 vCPUs (AMD EPYC), summing to 2.4 min.", "BoltzTraP2, band interpolation and Boltzmann transport, 3 runs (8 atoms, 10 bands): from 5 s (132 irreducible k-points) to 10 s (819 irreducible k-points) on 4 vCPUs (AMD EPYC), summing to 21 s.", "Together these used 39 vCPU-minutes."]}}